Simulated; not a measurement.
{"material": "amorphous SiO₂/largely crystalline HfO₂ with an oxide layer of Tb", "family": "dipole layers between amorphous silica and largely crystalline hafnia", "design": {"dopant": "Tb", "codopant": null, "share": 50}, "added_cations_1e14_per_cm2": {"Tb": 7.26}, "method": "Learned potentials made this structure. NEP89 quenched the two films, and PET-MAD relaxed them, and then, with every mass set to 25 u, melted the middle of the stack at 5000 K, held it at 3200 K for 4.5 ps, cooled it to 1400 K in 9 ps and then to 100 K, and relaxed it. r²SCAN in our DFT code at 500 eV (PAW, Γ point, dipole correction) then relaxed it for up to 12 steps, towards 0.12 eV/Å. Atoms tagged 0 stayed where the potentials put them, and those tagged 2 moved as one body. The undoped stacks' and crystalline oxides' values were calculated beforehand in our DFT code, with the same PAW files. A threshold shift is the vacuum step of a blank, which is the same stack with a layer of HfO₂, less this stack's. The learned potential is poor for open 4f shells, so it melted Y in place of Tb, and only the DFT relaxation tells the two apart. There Tb is trivalent, with its 4f electrons held in the core, so their levels are left out of the gap.", "check_against_measurements": "This method missed its check: for six elements, differences between mean shifts were 0.32 V off, where 0.25 was allowed and predicting no change gives 0.44. That supports a large change's direction, and not its size. The other quantities are unchecked. No measured shift was compared for Tb.", "limits": "There is no silicon channel, gate metal or fixed charge, and the layer was put at the interface by hand. The potentials have no explicit long-range electrostatics. PET-MAD's energies favour large dipoles more than r²SCAN's do, so it probably exaggerates differences between layers. The slab's free faces can set its gap. The melt's height is fixed by an assumed volume for each oxide, which the added thickness mostly repeats.", "note": "This is one small glass. Its step scatters from glass to glass by 0.6 to 1.2 V, depending on the layer, so only the mean of many is a prediction. A state's shares are as our DFT code divides it among the atoms, and another division would give other shares.", "caution": "Some of these results are doubtful; see the notes after them.", "zero_of_the_shifts": "The blank only adds HfO₂ to HfO₂, which should shift nothing, yet its vacuum step lies 0.26 ± 0.05 V from that of the stack with no layer, for an unknown cause. So the zero of these shifts is unsure by about that much, and those from the blank were mostly more negative than the measured ones.", "threshold_shift_of_all_cells_V": {"mean": -0.387, "standard_error": 0.08, "cells": 128, "mean_from_the_stack_with_no_layer": -0.123}, "r2SCAN": {"vacuum_step_hafnia_less_silica_eV": -1.422, "slab_gap_eV": 3.733, "highest_filled_state_shares": {"O": 0.94, "Si": 0.0, "Hf": 0.01, "Tb": 0.05}, "lowest_empty_state_shares": {"O": 0.4, "Si": 0.0, "Hf": 0.6, "Tb": 0.0}, "threshold_shift_V": 0.192, "largest_force_left_eV_per_angstrom": 0.055, "dopants": {"Tb": {"effective_coordination_number": 5.43, "oxygen_bond_angstrom": 2.28, "share_of_its_oxygens_on_Si": 0.23, "share_of_its_oxygens_on_Hf": 0.7}}, "Si_O_Si_bridges": 44, "oxygens_on_one_Si": 8, "O_O_bonds": 0}, "structure_from_the_learned_potentials": {"cell_angstrom": [10.5, 10.5, 29.0], "elements": "O Si O O Si Si O O O O O Si O Si O Si O O Si O O O O Si Si O Si O Si O Si O O O Si Si O O Si O O O Si O Si O Si Si Si O O O Si Si O O O Si O O O O O O O Si O O O O O O O O O Hf Hf O O O O O O O O Hf O O O O O O O Hf O O O O O O Hf Hf O O O O Hf O Hf Hf O O O Hf Hf O O O O Hf O O O Hf O Hf O O O Hf Hf Hf O Hf O Hf O Hf Hf Hf Hf O O Hf O Tb Tb O O O O O O O Tb Tb O O Tb Tb O Tb Tb O", "tags": "10000011001001100010110110111100101010111001000100110000111000100000101021221112222212211222121221111221111112211112122111212222222222111122111111111111111111111111", "positions_angstrom": [[8.329, 9.338, 9.493], [5.124, 1.172, 6.092], [5.323, 3.706, 8.43], [8.865, 1.651, 5.794], [7.66, 2.62, 6.313], [10.136, 1.412, 6.764], [6.0, 1.669, 16.142], [4.006, 0.48, 10.193], [8.237, 4.099, 6.061], [4.528, 6.225, 8.436], [1.878, 9.011, 12.913], [8.641, 9.618, 7.921], [7.549, 8.554, 5.07], [4.121, 2.493, 13.122], [3.171, 3.205, 12.02], [0.167, 6.698, 8.456], [8.772, 8.165, 7.219], [3.753, 8.69, 8.896], [2.999, 10.064, 9.305], [9.89, 0.076, 7.643], [9.703, 4.161, 9.934], [5.104, 1.345, 12.461], [0.75, 8.021, 7.659], [1.717, 8.764, 14.571], [1.091, 9.88, 11.813], [2.434, 0.303, 7.955], [7.198, 8.688, 10.528], [7.579, 7.752, 11.731], [2.272, 3.83, 10.833], [3.316, 4.497, 9.835], [5.025, 7.752, 8.48], [9.002, 6.321, 5.251], [6.182, 1.875, 10.161], [10.246, 2.674, 7.793], [9.665, 0.878, 11.786], [6.013, 2.256, 8.626], [9.968, 9.752, 11.638], [3.163, 4.462, 7.032], [10.352, 2.762, 9.449], [1.214, 4.909, 11.498], [5.732, 8.522, 20.245], [3.552, 1.296, 5.711], [1.809, 5.321, 6.73], [0.828, 0.988, 12.416], [9.44, 5.14, 6.279], [1.423, 5.681, 8.283], [2.34, 0.419, 6.345], [10.193, 5.352, 10.924], [8.935, 7.883, 5.611], [7.305, 10.165, 7.197], [1.787, 9.781, 10.361], [0.351, 8.614, 20.319], [4.047, 4.688, 8.424], [1.264, 8.144, 6.11], [5.156, 1.198, 7.729], [0.493, 4.634, 6.01], [6.185, 7.869, 9.551], [5.394, 0.719, 10.986], [9.653, 1.563, 10.301], [9.471, 5.82, 7.757], [0.996, 1.225, 5.94], [10.416, 8.448, 5.206], [9.316, 5.462, 12.242], [2.024, 6.709, 5.864], [6.22, 2.295, 5.601], [6.49, 9.203, 6.149], [7.465, 2.416, 7.917], [5.609, 8.139, 7.004], [10.337, 6.742, 10.042], [2.268, 9.375, 5.823], [1.411, 2.765, 9.956], [5.518, 10.246, 5.414], [4.462, 5.113, 23.88], [0.259, 5.054, 20.104], [6.946, 10.362, 22.113], [8.421, 3.363, 23.5], [9.565, 6.834, 19.762], [8.331, 1.333, 19.186], [10.344, 5.332, 16.327], [1.696, 3.359, 22.114], [4.464, 8.611, 23.877], [6.943, 3.364, 22.117], [9.669, 3.371, 21.912], [4.464, 1.612, 23.877], [3.102, 5.165, 19.872], [5.831, 5.113, 22.407], [4.422, 10.364, 21.92], [0.741, 10.007, 15.033], [5.656, 5.177, 20.25], [1.696, 6.859, 22.116], [2.022, 1.607, 23.927], [9.716, 1.614, 23.866], [5.702, 6.665, 14.666], [0.583, 5.11, 22.399], [0.166, 3.21, 18.055], [7.276, 8.614, 23.928], [2.021, 5.107, 23.929], [0.303, 1.66, 20.234], [3.254, 8.598, 20.122], [2.916, 0.254, 18.761], [7.39, 0.907, 17.354], [0.586, 8.608, 22.397], [4.418, 6.865, 21.922], [5.601, 6.857, 18.104], [8.166, 6.777, 18.044], [8.117, 4.123, 14.79], [1.448, 1.574, 18.33], [3.116, 1.796, 14.184], [6.898, 8.446, 18.494], [0.586, 1.609, 22.396], [7.277, 1.612, 23.927], [5.218, 1.666, 20.258], [5.837, 10.194, 18.26], [9.574, 10.345, 19.83], [4.345, 3.535, 19.763], [2.022, 8.61, 23.928], [0.241, 10.375, 18.21], [6.945, 6.862, 22.118], [1.699, 10.36, 22.111], [9.369, 3.57, 16.246], [1.949, 1.7, 16.422], [0.251, 3.166, 14.67], [9.715, 5.115, 23.873], [9.45, 3.42, 19.692], [9.716, 8.611, 23.868], [8.422, 6.861, 23.501], [4.416, 3.368, 21.922], [9.669, 6.863, 21.912], [7.274, 5.112, 23.93], [3.167, 3.358, 23.506], [8.422, 10.361, 23.498], [5.834, 1.612, 22.406], [9.672, 10.363, 21.912], [3.169, 10.358, 23.503], [0.294, 7.125, 18.195], [6.874, 5.155, 18.558], [3.082, 8.654, 15.391], [4.18, 6.852, 19.742], [3.168, 6.858, 23.506], [5.834, 8.613, 22.405], [4.521, 10.278, 19.817], [3.083, 4.854, 16.233], [8.384, 8.664, 19.825], [1.198, 1.444, 14.601], [5.388, 3.841, 18.041], [7.158, 2.25, 14.282], [9.557, 7.686, 16.354], [8.03, 9.465, 17.109], [2.909, 2.977, 18.498], [8.852, 6.895, 14.602], [0.926, 7.376, 14.846], [8.676, 1.623, 15.981], [2.999, 7.022, 18.038], [5.124, 3.358, 14.029], [0.029, 5.515, 14.113], [1.787, 8.755, 18.583], [8.273, 5.113, 20.036], [8.568, 1.39, 12.785], [7.295, 6.334, 13.352], [1.673, 5.171, 17.977], [6.326, 9.948, 11.13], [4.042, 2.912, 16.287], [4.132, 6.804, 15.993], [8.152, 3.693, 17.938]]}, "structure_after_r2SCAN": {"cell_angstrom": [10.5, 10.5, 29.0], "elements": "O Si O O Si Si O O O O O Si O Si O Si O O Si O O O O Si Si O Si O Si O Si O O O Si Si O O Si O O O Si O Si O Si Si Si O O O Si Si O O O Si O O O O O O O Si O O O O O O O O O Hf Hf O O O O O O O O Hf O O O O O O O Hf O O O O O O Hf Hf O O O O Hf O Hf Hf O O O Hf Hf O O O O Hf O O O Hf O Hf O O O Hf Hf Hf O Hf O Hf O Hf Hf Hf Hf O O Hf O Tb Tb O O O O O O O Tb Tb O O Tb Tb O Tb Tb O", "tags": "10000011001001100010110110111100101010111001000100110000111000100000101021221112222212211222121221111221111112211112122111212222222222111122111111111111111111111111", "positions_angstrom": [[8.34, 9.353, 9.49], [5.124, 1.172, 6.092], [5.323, 3.706, 8.43], [8.865, 1.651, 5.794], [7.66, 2.62, 6.313], [10.136, 1.412, 6.764], [6.092, 1.911, 15.966], [4.012, 0.466, 10.2], [8.237, 4.099, 6.061], [4.528, 6.225, 8.436], [1.961, 9.154, 12.844], [8.641, 9.618, 7.921], [7.549, 8.554, 5.07], [4.076, 2.46, 13.033], [3.16, 3.144, 11.908], [0.167, 6.698, 8.456], [8.772, 8.165, 7.219], [3.753, 8.69, 8.896], [3.007, 10.066, 9.292], [9.89, 0.076, 7.643], [9.695, 4.162, 9.931], [5.137, 1.352, 12.437], [0.75, 8.021, 7.659], [1.923, 8.987, 14.508], [1.098, 9.954, 11.755], [2.434, 0.303, 7.955], [7.216, 8.677, 10.506], [7.632, 7.726, 11.676], [2.259, 3.816, 10.773], [3.31, 4.509, 9.817], [5.025, 7.752, 8.48], [9.002, 6.321, 5.251], [6.194, 1.857, 10.153], [10.246, 2.674, 7.793], [9.644, 0.885, 11.717], [6.013, 2.256, 8.626], [9.978, 9.763, 11.621], [3.163, 4.462, 7.032], [10.331, 2.764, 9.429], [1.248, 4.925, 11.446], [5.844, 8.816, 19.971], [3.552, 1.296, 5.711], [1.809, 5.321, 6.73], [0.797, 1.058, 12.321], [9.44, 5.14, 6.279], [1.423, 5.681, 8.283], [2.34, 0.419, 6.345], [10.209, 5.353, 10.903], [8.935, 7.883, 5.611], [7.305, 10.165, 7.197], [1.758, 9.807, 10.299], [0.468, 8.908, 20.034], [4.047, 4.688, 8.424], [1.264, 8.144, 6.11], [5.156, 1.198, 7.729], [0.493, 4.634, 6.01], [6.196, 7.876, 9.533], [5.412, 0.696, 10.973], [9.617, 1.549, 10.23], [9.471, 5.82, 7.757], [0.996, 1.225, 5.94], [10.416, 8.448, 5.206], [9.409, 5.465, 12.254], [2.024, 6.709, 5.864], [6.22, 2.295, 5.601], [6.49, 9.203, 6.149], [7.465, 2.416, 7.917], [5.609, 8.139, 7.004], [10.343, 6.75, 10.037], [2.268, 9.375, 5.823], [1.392, 2.761, 9.908], [5.518, 10.246, 5.414], [4.569, 5.409, 23.601], [0.344, 5.337, 19.836], [7.053, 10.657, 21.834], [8.528, 3.658, 23.22], [9.659, 7.103, 19.479], [8.433, 1.613, 18.979], [10.413, 5.548, 16.103], [1.804, 3.654, 21.835], [4.571, 8.906, 23.598], [7.05, 3.659, 21.838], [9.776, 3.666, 21.633], [4.572, 1.908, 23.598], [3.206, 5.464, 19.648], [5.938, 5.409, 22.128], [4.529, 10.66, 21.641], [0.779, 10.076, 14.996], [5.774, 5.455, 19.963], [1.804, 7.154, 21.837], [2.129, 1.902, 23.648], [9.823, 1.91, 23.587], [6.015, 6.806, 14.849], [0.69, 5.405, 22.12], [0.197, 3.475, 17.815], [7.383, 8.909, 23.649], [2.128, 5.402, 23.65], [0.397, 1.938, 19.988], [3.366, 8.9, 19.827], [3.03, 0.58, 18.505], [7.511, 1.193, 17.141], [0.693, 8.904, 22.118], [4.525, 7.16, 21.642], [5.681, 7.152, 17.859], [8.268, 7.064, 17.759], [8.05, 4.336, 14.621], [1.512, 1.867, 18.153], [3.04, 1.746, 14.032], [6.999, 8.721, 18.211], [0.694, 1.904, 22.117], [7.384, 1.907, 23.648], [5.323, 1.97, 19.975], [5.968, 10.487, 18.012], [9.673, 10.598, 19.574], [4.434, 3.841, 19.498], [2.129, 8.906, 23.648], [0.326, 10.668, 17.953], [7.052, 7.157, 21.838], [1.806, 10.655, 21.832], [9.402, 3.829, 15.999], [1.936, 1.979, 16.235], [0.294, 3.383, 14.446], [9.822, 5.41, 23.594], [9.497, 3.689, 19.436], [9.824, 8.906, 23.589], [8.529, 7.156, 23.222], [4.524, 3.663, 21.643], [9.776, 7.159, 21.633], [7.382, 5.407, 23.651], [3.274, 3.654, 23.227], [8.53, 10.656, 23.218], [5.941, 1.907, 22.127], [9.779, 10.658, 21.633], [3.276, 10.654, 23.224], [0.396, 7.397, 17.935], [6.947, 5.445, 18.237], [3.333, 9.075, 15.24], [4.284, 7.142, 19.484], [3.276, 7.154, 23.227], [5.942, 8.908, 22.126], [4.636, 10.58, 19.542], [3.092, 5.075, 15.938], [8.482, 8.937, 19.548], [1.111, 1.59, 14.505], [5.416, 4.161, 17.745], [7.144, 2.429, 14.09], [9.724, 8.061, 16.099], [8.15, 9.758, 16.851], [2.949, 3.292, 18.281], [9.217, 7.158, 14.32], [1.353, 7.513, 14.862], [8.807, 1.845, 15.73], [3.098, 7.264, 17.782], [5.016, 3.43, 13.902], [0.387, 5.721, 13.964], [1.91, 9.051, 18.27], [8.356, 5.397, 19.719], [8.554, 1.409, 12.707], [7.5, 6.386, 13.396], [1.733, 5.426, 17.742], [6.342, 9.928, 11.126], [4.065, 3.134, 16.094], [4.173, 7.046, 15.782], [8.166, 3.897, 17.677]]}, "notes_on_the_results": {"known_limit": "Where our DFT code holds a lanthanide's 4f shell in the core, it uses pslibrary's PAW files with an added f projector. That projector was set by agreement with VASP, so a repeat in VASP isn't wholly independent. "}, "run_times": ["melt and quench of 2 cells with the learned potential PET-MAD, 64 runs (164 atoms): 2,140 to 5,360 s each on 4 vCPUs (AMD EPYC, Intel Xeon).", "r²SCAN relaxation in our DFT code, 128 runs (164 atoms): 125 to 1,209 s each on 16 vCPUs (AMD EPYC, Intel Xeon).", "HSE06 single point in our DFT code, 4 runs (164 atoms): 485 to 1,834 s each on 16 vCPUs (AMD EPYC, Intel Xeon)."]}